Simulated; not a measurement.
{"formula": "Cu3Ag4", "space_group": "I4/mmm", "property": "relaxed structure and formation energy", "method": {"name": "r²SCAN", "program": "dft", "known_error": "On alloys and other crystals with few anions or none in our tests, it missed measured formation enthalpies by 0.05 eV per atom and volumes by 1.5% on average. Its competing phases and elements may have used any of our builds. Put on one zero, their energies agreed within 0.13 meV per atom in nine of ten, but about one magnetic run in fifty ended in another state."}, "notes": ["A learned potential took the relaxation's first steps, and DFT finished it. No distortion of lower symmetry was looked for, except any that an order of spins or orbitals brings, so the crystal may be unstable against one.", "The hull is built from a list of measured and predicted phases of these elements, in the same method. Most of those were relaxed by a learned potential and then loosely by DFT, which in a few left the potential's cell as it was.", "In our tests the cohesive energies of 22 transition metals missed by 0.4 eV per atom on average, and a compound carries its elements' errors in proportion.", "The states at the Fermi level are averaged over about 0.1 eV.", "A label such as Cu1 counts that element's sites, in the structure's order.", "The formation energy is relative to fcc Cu and fcc Ag."], "values": {"formation_energy_eV_per_atom": 0.082, "energy_above_hull_meV_per_atom": 82, "cohesive_energy_eV_per_atom": 3.23, "band_gap_eV": 0.0, "states_at_fermi_level_per_eV_per_atom": 0.27, "unenhanced_sommerfeld_coefficient_mJ_per_K2_per_mol_of_atoms": 0.64, "density_g_per_cm3": 9.97, "volume_Å3_per_atom": 14.81, "magnetic_order": "none", "dimensions_of_bonding": 3, "is_polar": false, "nearest_neighbours_Å": {"Cu–Cu": 2.46, "Cu–Ag": 2.69}, "neighbours": {"Cu1": "8 Ag at 2.69 Å and 4 Cu at 2.84 Å [cuboctahedron]", "Cu2": "8 Cu (4 at 2.46 and 4 at 2.84 Å) and 4 Ag at 2.70 Å", "Ag1": "4 Cu at 2.70 Å and 8 Ag (4 at 2.84 and 4 at 2.92 Å)", "Ag2": "4 Cu at 2.69 Å and 8 Ag (4 at 2.84 and 4 at 2.92 Å) [cuboctahedron]"}, "lowest_mixture_of_other_formulas": [{"formula": "Ag", "share_of_atoms": 0.571}, {"formula": "Cu", "share_of_atoms": 0.429}], "energy_above_that_mixture_meV_per_atom": 82}, "structure": {"cell": {"a": 2.838, "c": 25.741}, "sites": [["Cu", "2a", 0, 0, 0], ["Cu", "4e", 0, 0, 0.2777], ["Ag", "4e", 0, 0, 0.1523], ["Ag", "4e", 0, 0, 0.4304]], "relaxed_in": "r²SCAN", "before_relaxation": {"source": "a calculated one from the Open Quantum Materials Database", "space_group": "I4/mmm", "cell": {"a": 2.854, "c": 26.381}, "sites": [["Cu", "2a", 0, 0, 0], ["Cu", "4e", 0, 0, 0.2783], ["Ag", "4e", 0, 0, 0.152], ["Ag", "4e", 0, 0, 0.4303]]}}, "notes_on_the_results": {"notes": ["Another structure of this formula, one from OQMD in space group I4/mmm too but with its atoms arranged differently, lies 28 meV per atom below the crystal. That structure has a formation energy of 0.054 eV per atom and 14.8 Å³ per atom, and is listed with 7 atoms in its primitive cell. On its own mesh of k-points, that structure's gap is zero in r²SCAN.", "No lower state came from starting with parallel spins."]}, "run_times": {"relaxation_and_ground_state": ["The learned potential PET-MAD, first guess at the structure, which DFT may not use (7 atoms): 13 s on 4 vCPUs (Intel Xeon).", "r²SCAN single point, 5 runs (7 atoms): from 6 s (324 k-points, light settings) to 17 s (900 k-points) on 4 vCPUs, summing to 55 s.", "r²SCAN relaxation (7 atoms, 400 k-points, 5 steps): 40 s on 4 vCPUs (Intel Xeon).", "r²SCAN relaxation (7 atoms, 900 k-points, 5 steps): 7 s on 16 vCPUs (AMD EPYC).", "r²SCAN single point with band energies (7 atoms, 400 k-points, bands at 198 k-points): 18 s on 4 vCPUs (AMD EPYC).", "Together these used 10 vCPU-minutes."]}}